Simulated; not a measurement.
{"formula": "TbErAg2Se4", "space_group": "Cmm2", "property": "point defect", "of": {"defect": "Mn on Er's site"}, "method": {"name": "HSE06 supercell at one k-point, with the atoms held where r²SCAN left them after a search in PBEsol, and corrected for its size", "program": "VASP 6.6.1, with our DFT code for the band gap and the permittivities, and pydefect 0.10.1 for the correction", "known_error": "Twelve levels of V to Ni in five semiconductors, none an oxide or halide, lay 0.2 eV too near the valence band on average and up to 0.75."}, "notes": ["Charges from +4 to −2 were calculated, in a supercell of 48 atoms whose images lie 9.6 Å apart. There, at one mean-value k-point, away from Γ, VASP relaxed 41 defect structures with PBEsol, and then, with r²SCAN, the best at each charge that the defect held. A relaxation stops, often at its first step in the second functional, once it is predicted to gain under 4 meV more in the first or 8 meV in the second, and that gain is counted. One that runs out of steps may have up to 50 meV left. The size correction (after Kumagai and Oba) uses a static permittivity of 17.3 to 17.9 by axis.", "Only the nearest neighbours are listed, so longer bonds may be left out.", "The remaining notes are on the crystal's structure and ground state.", "Tb and Er are calculated as trivalent, with their 4f electrons held in the core, so those moments and levels are left out. Their PAW files are pslibrary's, regenerated with an added f projector that was set by agreement with VASP.", "r²SCAN puts Cu's and Ag's filled d levels too high, so such a compound's gap is typically 0.6 to 1.1 eV too narrow, and can close."], "caution": "Some of these results are doubtful; see the notes after them.", "values": {"host_band_gap_eV": 1.82, "stable_charges": [0, -1], "further_charges_may_be_stable": true, "transition_levels": [{"charges": "0/-1", "above_valence_band_eV": null, "below_conduction_band_eV": null}]}, "structure": {"cell": {"a": 9.553, "b": 9.552, "c": 4.262}, "sites": [["Ag", "4c", 0.25, 0.25, 0], ["Tb", "2a", 0, 0, 0.2108], ["Er", "2b", 0, 0.5, 0.7845], ["Se", "4d", 0.204, 0, 0.7191], ["Se", "4e", 0, 0.3005, 0.2757]], "relaxed_in": "r²SCAN", "starting_structure": "a calculated one from the Open Quantum Materials Database"}, "ground_state": {"method": "r²SCAN", "program": "our DFT code", "energy_above_hull_meV_per_atom": 0, "magnetic_order_without_4f_moments": "none"}, "notes_on_the_results": {"notes": ["VASP then ran HSE06 on five of the defect's structures and on the perfect cell, with the atoms held. Those are the states that were stable in r²SCAN or might become so, with any other spin that lay lowest in PBEsol but that neither of the two could hold, and the hybrid hasn't tested any other charge. The valence-band top is the perfect cell's highest level, moved by r²SCAN's step from its k-point to the true top, and the gap of 1.8 eV is HSE06's by our DFT code. The 4f electrons of Tb and Er are held in the core, so any band edge, level or trapping that they would bring is left out.", "As the Fermi level rises through the gap, the defect's charge goes from 0 to −1. (0/−1) isn't settled: at a charge of 0, a further hole may well be held like the one before it, but this method can't show by how much. It isn't known whether the defect can turn positive.", "Counting from the valence-band top, the study from r²SCAN's energies, in the same gap, has (0/−1) not settled.", "At a charge of −1, with five unpaired electrons and 97% of the atoms' spin on one Mn, it has 6 Se at 2.78 to 2.85 Å, where Er had 6 Se at 2.83 to 2.89 Å.", "In HSE06 some of the charge is in a band at a charge of −2, so that state is left out.", "Where Mn has a partly filled d or f shell, its levels are less sure, since its structures and spins come from semilocal functionals, and a hybrid too can misplace such a shell. At a charge of +2 a state with four unpaired electrons lay lowest in PBEsol, but had some of its charge in a band. So the one that was kept, with two unpaired electrons, may be an excited state, and that charge more stable than it seems.", "These further numbers aren't settled. A state at a charge of +2 isn't counted, since a carrier is held only weakly or loosely, and a distortion that wasn't calculated might trap it. If it is counted, then by HSE06's own states, at +2, +1, 0, −1 and −2, (0/−1) lies 0.06 eV inside the valence band, and the uncounted state at a charge of +2 misses being stable by 0.74 eV. The energy of so spread a hole depends on the cell. At its one k-point, the perfect crystal's highest filled level lies 0.31 eV below the valence-band top, and the hole gains up to 0.11 eV by exchange with itself."]}, "run_times": {"this_property": ["Our DFT code, r²SCAN single point (8 atoms, 48 k-points): 22 s on 4 vCPUs (Intel Xeon).", "Our DFT code, HSE06 single point with band energies (8 atoms, 105 k-points, bands at 3 k-points): 94 s on 16 vCPUs (AMD EPYC).", "Our DFT code, r²SCAN single point with band energies (8 atoms, 108 k-points, bands at 4 k-points): 29 s on 4 vCPUs (Intel Xeon).", "Our DFT code, r²SCAN DFPT Γ-point phonons, permittivity and Born charges with their ground state (8 atoms, 128 k-points, 1,024-point k-mesh for the field's response in a reduced basis): 8.3 min on 16 vCPUs (Intel Xeon).", "pydefect, finite-size charge corrections, 47 runs: 2 to 4 s each on 4 vCPUs, summing to 1.9 min.", "Its runs, timed or not, include those on the perfect crystal, and the semilocal search for the defect's structures."]}}